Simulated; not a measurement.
{"formula": "V2OF5", "space_group": "C2", "property": "electric field gradients and quadrupole couplings", "method": {"name": "r²SCAN+U (U = 1 eV on V)", "program": "dft", "known_error": "In our tests on 74 crystals, none a known magnet or with a U, 83 quadrupole couplings lay typically 10% from the measured ones, but small ones can be far off, and in four salts with nearly degenerate d orbitals Fe's Mössbauer splittings were mostly 1.6 to 3 times too large."}, "notes": ["The gradients are for atoms at rest. Vzz is the tensor's principal value of largest size. A coupling is the size of eQVzz/h, for the isotope's tabulated quadrupole moment Q (Stone, IAEA, INDC(NDS)-0833, 2021). A site's number counts its element's sites in the structure's order.", "The gradients are those of the magnetic state, whose order, uneven filling of the orbitals or slight distortion can give a site a gradient or an asymmetry that the structure's symmetry forbids. Where it makes a site's atoms differ, the largest is given. An NQR line leaves out the hyperfine field of that order, which would split it.", "The remaining notes are on the crystal's structure and ground state.", "In our tests on five chlorides and bromides, the gap in r²SCAN with a U was up to 1.5 eV too narrow. We have tested no fluoride, whose gap may be several eV too narrow.", "r²SCAN+U can choose the wrong magnetic order, or give one to a crystal that really has none."], "caution": "Some of these results are doubtful; see the notes after them.", "values": {"sites": {"V1": {"Vzz_1e21_V_per_m2": -0.89, "asymmetry": 0.93, "Vzz_axis": "at 77° to its shortest bond (to O)", "isotope": "51V", "quadrupole_coupling_size_MHz": 1.12, "highest_NQR_line_MHz": 0.218}, "V2": {"Vzz_1e21_V_per_m2": -10.6, "asymmetry": 0.16, "Vzz_axis": "along its bonds to F and O", "isotope": "51V", "quadrupole_coupling_size_MHz": 13.3, "highest_NQR_line_MHz": 2.84}, "O": {"Vzz_1e21_V_per_m2": -0.68, "asymmetry": 0.44, "isotope": "17O", "quadrupole_coupling_size_MHz": 0.42, "highest_NQR_line_MHz": 0.122}, "F1": {"Vzz_1e21_V_per_m2": 10.5, "asymmetry": 0.08}, "F2": {"Vzz_1e21_V_per_m2": 11.3, "asymmetry": 0.25}, "F3": {"Vzz_1e21_V_per_m2": 10.7, "asymmetry": 0.34}, "F4": {"Vzz_1e21_V_per_m2": 9.92, "asymmetry": 0.36}, "F5": {"Vzz_1e21_V_per_m2": 11.0, "asymmetry": 0.09}, "F6": {"Vzz_1e21_V_per_m2": 11.2, "asymmetry": 0.26}}}, "structure": {"cell": {"a": 8.891, "b": 5.13, "c": 9.35, "beta": 108.95}, "sites": [["V", "4c", 0.1112, 0, 0.3672], ["V", "4c", 0.1231, 0.5261, 0.871], ["O", "4c", 0.0324, 0.821, 0.7441], ["F", "2a", 0, 0.6165, 0], ["F", "2b", 0, 0.1281, 0.5], ["F", "4c", 0.0532, 0.3207, 0.2491], ["F", "4c", 0.2003, 0.2088, -0.0014], ["F", "4c", 0.2089, 0.7309, 0.5097], ["F", "4c", 0.2418, 0.4189, 0.7443]], "relaxed_in": "r²SCAN+U (U = 1 eV on V)", "starting_structure": "a calculated one from the Alexandria database"}, "ground_state": {"method": "r²SCAN+U", "program": "dft", "energy_above_hull_meV_per_atom": 0, "magnetic_order": "ferromagnetic", "kind_of_order_is_decided_in_this_method": false}, "notes_on_the_results": {"notes": ["By Löwdin's projections, V1's d orbitals hold 3.08 electrons, and dxy + dx²−y² − (dxz + dyz)/2 − dz² is −0.14, with z along the axis of Vzz; V2's d orbitals hold 3.06 electrons, and dxy + dx²−y² − (dxz + dyz)/2 − dz² is −0.73, with z along the axis of Vzz. These counts move charge from anions to cations, so they compare only between sites with like neighbours, and to about 0.03 electron. A positive imbalance makes Vzz more positive, but uneven p orbitals, which aren't counted, often outweigh it.", "Where the asymmetry is near 1, Vzz's sign and axis say little.", "The remaining notes are on the crystal's structure and ground state.", "The magnetic order is undecided, since the lowest states are too close to rank with confidence.", "The electrons with a U may settle in several states, and this is the lowest that a search found in this cell."]}, "run_times": {"this_property": ["r²SCAN+U single point with electric field gradients (16 atoms, 192 k-points, spin-polarised): 66 s on 16 vCPUs (Intel Xeon).", "r²SCAN+U single point (16 atoms, 192 k-points, spin-polarised): 58 s on 16 vCPUs (Intel Xeon).", "Together these used 33 vCPU-minutes."]}}